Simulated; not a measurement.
{"formula": "PdGaF5", "space_group": "Immm", "property": "magnetic ground state among collinear orders", "method": {"name": "r²SCAN", "program": "dft", "known_error": "On insulators without a U in our tests, it told rightly whether a magnet has a net moment or is an antiferromagnet in 124 of 135, missed measured ordered moments by 0.4 μB on average, and gave an order to 9 of 22 that really have none. Its competing phases and elements may have used any of our builds. Put on one zero, their energies agreed within 0.13 meV per atom in nine of ten, but about one magnetic run in fifty ended in another state."}, "notes": ["The moments are spins alone, and a site's is that within a sphere whose radius is about 0.4 of its atom's shortest bond.", "A label such as F3 counts that element's sites, in the structure's order."], "caution": "Some of these results are doubtful; see the notes after them.", "structure": {"cell": {"a": 3.723, "b": 6.388, "c": 7.919}, "sites": [["Pd", "2a", 0, 0, 0], ["Ga", "2c", 0.5, 0.5, 0], ["F", "2d", 0.5, 0, 0.5], ["F", "4h", 0, 0.3008, 0.5], ["F", "4i", 0, 0, 0.2663]], "relaxed_in": "r²SCAN", "starting_structure": "a calculated one from the Alexandria database"}, "values": {"magnetic_order": "antiferromagnetic", "kind_of_order_is_decided_in_this_method": true, "net_moment_μB_per_formula_unit": 0.0, "site_moments_μB": {"Pd": [1.41, -1.41], "F3": [0.05, -0.05]}, "list_of_orders": [{"order": "the ground state's order (spins opposed in all of the Pd–Pd pairs at 3.72 Å, half at 5.43 Å and all at 6.42 Å)", "energy_meV_per_magnetic_atom": -41}, {"order": "spins opposed in all of the Pd–Pd pairs at 3.72 Å, half at 5.43 Å and none at 6.42 Å", "energy_meV_per_magnetic_atom": -40}, {"order": "spins opposed in half of the Pd–Pd pairs at 3.72 Å, 3/4 at 5.43 Å and half at 6.42 Å", "energy_meV_per_magnetic_atom": -24}, {"order": "spins opposed in half of the Pd–Pd pairs at 3.72 Å, 1/4 at 5.43 Å and none at 6.42 Å", "energy_meV_per_magnetic_atom": -21}, {"order": "parallel spins", "energy_meV_per_magnetic_atom": 0}]}, "ground_state": {"method": "r²SCAN", "program": "dft", "energy_above_hull_meV_per_atom": 54}, "notes_on_the_results": {"notes": ["By their coarse meshes of k-points, the list's energies can be several meV off.", "Spins are opposed in all of the Pd–Pd pairs at 3.72 Å. The spins form alternating (110) layers, 3.2 Å apart.", "This is the lowest state found from eight collinear starts. The list's distances and energies, per Pd, are from rougher runs with fewer k-points, on the structure relaxed from parallel spins. With the two compared states relaxed and with the full k-points, this state lies 43 meV per Pd below parallel spins. The list leaves out further states, from −7.2 up.", "Without a U, the gap in r²SCAN of a compound with moments on an open d shell can be several times too narrow."]}}